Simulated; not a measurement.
{"formula": "C10H16Cl2N4O3", "space_group": "P-1", "property": "band gap", "method": {"name": "HSE06, without phonons or spin–orbit coupling, but for the values that name the coupling", "program": "dft", "known_error": ""}, "notes": ["Coordinates of k are in the reciprocal axes of the conventional cell."], "values": {"band_gap_eV": 3.48, "gap_type": "direct", "valence_top_at": "zone-boundary point k = (0, 0.5, −0.5)", "conduction_bottom_at": "zone-boundary point k = (0, 0.5, −0.5)", "least_direct_gap_eV": 3.48, "band_gap_with_spin_orbit_eV": 3.48}, "structure": {"cell": {"a": 6.859, "b": 9.894, "c": 11.47, "alpha": 110.65, "beta": 95.8, "gamma": 106.14}, "sites": [["C", "2i", 0.0611, 0.4251, 0.3377], ["C", "2i", 0.2233, 0.1113, 0.6603], ["C", "2i", 0.2385, 0.25, 0.7537], ["C", "2i", 0.2499, 0.9436, 0.4475], ["C", "2i", 0.2528, 0.1592, 0.0804], ["C", "2i", 0.2813, 0.0944, 0.5423], ["C", "2i", 0.2963, 0.7425, 0.1412], ["C", "2i", 0.3172, 0.3871, 0.7357], ["C", "2i", 0.3685, 0.2351, 0.5305], ["C", "2i", 0.3858, 0.3756, 0.6219], ["H", "2i", 0.0918, 0.5304, 0.791], ["H", "2i", 0.1312, 0.525, 0.4285], ["H", "2i", 0.0949, 0.6384, 0.6587], ["H", "2i", 0.1562, 0.3514, 0.3256], ["H", "2i", 0.1705, 0.1145, 0.1431], ["H", "2i", 0.1897, 0.2537, 0.8413], ["H", "2i", 0.194, 0.0734, 0.9822], ["H", "2i", 0.1868, 0.8477, 0.4747], ["H", "2i", 0.188, 0.6796, 0.2802], ["H", "2i", 0.204, 0.5172, 0.1019], ["H", "2i", 0.2196, 0.263, 0.0861], ["H", "2i", 0.2922, 0.5645, 0.9766], ["H", "2i", 0.4039, 0.9649, 0.1711], ["H", "2i", 0.4214, 0.8397, 0.0223], ["H", "2i", 0.4518, 0.4791, 0.6063], ["H", "2i", 0.4599, 0.6973, 0.8424], ["O", "2i", 0.0522, 0.4713, 0.2332], ["O", "2i", 0.3251, 0.5196, 0.8202], ["O", "2i", 0.4708, 0.1899, 0.1169], ["N", "2i", 0.2522, 0.7721, 0.2579], ["N", "2i", 0.2607, 0.5967, 0.0664], ["N", "2i", 0.2909, 0.9199, 0.3365], ["N", "2i", 0.3684, 0.8567, 0.1053], ["Cl", "2i", 0.1274, 0.95, 0.694], ["Cl", "2i", 0.4669, 0.2407, 0.3976]], "relaxed_in": "r²SCAN+rVV10", "starting_structure": "a measured one from the Crystallography Open Database"}, "ground_state": {"method": "r²SCAN+rVV10", "program": "dft", "energy_above_hull_meV_per_atom": 289, "band_gap_eV": 2.77, "magnetic_order": "none"}, "notes_on_the_results": {"notes": ["The valence bands are as high at a point near k = (0.22, −0.28, 0.33), to within 0.01 eV.", "The conduction bands are as low at Γ, to within 0.01 eV.", "Spin–orbit coupling doesn't change the gap in r²SCAN on this structure, and so is taken not to change HSE06's."]}, "run_times": {"this_property": ["HSE06 single point with band energies (70 atoms, 18 k-points, bands at 7 k-points): 76 s on 32 vCPUs (Intel Xeon).", "r²SCAN single point, 2 runs (70 atoms): 14 s (18 k-points) and 28 s (72 k-points) on 16 vCPUs (Intel Xeon).", "r²SCAN single point with band energies, 2 runs (70 atoms, 18 k-points): 23 s (bands at 31 k-points) and 40 s (bands at 81 k-points) on 16 vCPUs (Intel Xeon).", "r²SCAN+SOC single point with band energies (70 atoms, 18 k-points, with a search for the band edges over many further k-points): 45 s on 16 vCPUs (Intel Xeon).", "Together these used 81 vCPU-minutes.", "Of these, the runs added for a study of the band edges with spin–orbit coupling (methods run: r²SCAN, r²SCAN+SOC) used 40 vCPU-minutes.", "A calculation may also rest on runs that weren't added for it."]}}